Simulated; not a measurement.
{"formula": "Rb3RhF7", "space_group": "Cm", "property": "orbital make-up of the electronic states", "method": {"name": "r²SCAN, with Löwdin's projections of the states", "program": "our DFT code", "known_error": "In our tests on 61 crystals, our DFT code and VASP agreed within 0.05 eV on a centre and 1 point on a share nine times in ten, but another choice of orbitals often changes a share by 10 to 60% of itself, and typically moves a centre by 0.1 eV, or by 0.3 for an early metal's d and 0.7 for a metal's p."}, "notes": ["Our DFT code projects the states on free atoms' orbitals, made orthogonal by Löwdin's method, and our own script averages over energy, so counts and shares are approximate.", "A shell's centre is the mean energy of the middle 80% of its filled states, over all its element's atoms, and its marks are the means around their 10% and 90% points. Its count includes its share of the bonds, so a formally empty shell has one too.", "What a shell has below the lowest energy that is counted, as in the 2s bands of N, O and F, is left out, so its count can be short.", "Energies are from the valence-band top, and states are counted down to −12 eV, or −17 for Rb 4p. A shell may have gaps between its marks, so its centre is a mean and needn't be a level. Weight in a distant band can pull a mark far out, and the centre too.", "The shares of the highest filled and the lowest empty state are means over any states that are degenerate with them. Those within 0.3 eV can differ, since a flatter band nearby can outweigh that state.", "The rest of the states lies in shells that aren't named, such as most elements' outer s, or in no orbital, as between the atoms. Most metals' empty p shells aren't projected on, so their neighbours' counts and shares take in part of that weight.", "These states are calculated without spin–orbit coupling, which would split Rb 4p.", "The remaining notes are on the crystal's structure and ground state.", "r²SCAN can choose the wrong magnetic order, or give one to a crystal that really has none."], "caution": "The crystal's structure or ground state is in some doubt; see the notes after the results.", "values": {"filled_shells": {"Rb 4p": {"electrons_per_atom": 6.0, "centre_eV": -8.6, "lower_mark_eV": -8.8, "upper_mark_eV": -8.2}, "Rh 4d": {"electrons_per_atom": 6.6, "centre_eV": -3.29, "lower_mark_eV": -6.3, "upper_mark_eV": -0.1}, "F 2p": {"electrons_per_atom": 5.6, "centre_eV": -3.18, "lower_mark_eV": -5.5, "upper_mark_eV": -0.8}}, "shares_within_0.3_eV_of_the_valence_band_top_percent": {"Rh 4d": 61, "F 2p": 37, "the rest": 2}, "shares_within_0.3_eV_of_the_conduction_band_bottom_percent": {"Rh 4d": 68, "F 2p": 30, "the rest": 2}, "shares_of_the_highest_filled_state_percent": {"Rh 4d": 60, "F 2p": 39, "the rest": 2}, "shares_of_the_lowest_empty_state_percent": {"Rh 4d": 69, "F 2p": 29, "the rest": 2}, "other_spins_edge_below_the_valence_band_top_eV": 0.29, "other_spins_edge_above_the_conduction_band_bottom_eV": 2.28, "top_and_bottom_have_opposite_spins": false}, "structure": {"cell": {"a": 7.814, "b": 8.012, "c": 6.711, "beta": 89.45}, "sites": [["Rb", "2a", 0, 0, 0], ["Rb", "4b", 0.2536, 0.2531, 0.533], ["Rh", "2a", 0.4852, 0, 0.0384], ["F", "2a", 0.3179, 0, 0.2564], ["F", "2a", 0.6509, 0, 0.8174], ["F", "2a", 1.0081, 0, 0.5824], ["F", "4b", 0.109, 0.3321, 0.1753], ["F", "4b", 0.3594, 0.1672, 0.9031]], "relaxed_in": "r²SCAN", "starting_structure": "a calculated one from the Alexandria database"}, "ground_state": {"method": "r²SCAN", "program": "our DFT code", "energy_above_hull_meV_per_atom": 39, "magnetic_order": "ferromagnetic", "kind_of_order_is_decided_in_this_method": false}, "notes_on_the_results": {"notes": ["The highest energy at which Rb 4p holds most of the states is −8.18 eV, and the next band begins 1.55 eV above that.", "The remaining notes are on the crystal's structure and ground state.", "The crystal's relaxation moved far from the starting structure.", "The magnetic order is undecided, since the lowest states are too close to rank with confidence.", "Without a U, the gap in r²SCAN of a compound with moments on an open d shell can be several times too narrow.", "The ground state leaves out spin–orbit coupling, which is strong on Rh, and can change or remove the moments, and with them the order and any gap."]}, "run_times": {"this_property": ["Our DFT code, r²SCAN single point with density of states (11 atoms, 180 k-points, 900-point k-mesh for the density of states, spin-polarised): 2.0 min on 16 vCPUs (Intel Xeon)."]}}